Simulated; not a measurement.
{"material": "amorphous Hf₃₆Zr₂₈Y₂₀Sc₁₆ oxide", "nominal_atomic_percent": {"Hf": 12.77, "O": 64.54, "Sc": 5.67, "Y": 7.09, "Zr": 9.93}, "how_its_cells_were_made": "The learned potential PET-MAD-S 1.6 cooled 6 melts of about 101 atoms (starting temperature 3900 to 4500 K) at 86 to 290 K/ps, with its pressure corrected to DFT's, to 45% of their starting temperature, and then to 300 K in a few ps. VASP, in r²SCAN+rVV10 without spin, then relaxed each glass's atoms and volume at 0 K. Springs kept the hot anions from pairing. So fast a quench leaves more disorder than a real glass has, and the composition may really crystallise or unmix.", "cell": "Number 3 of 6. One cell's values scatter about the glass's.", "atoms_in_the_cell": {"Hf": 13, "O": 64, "Sc": 6, "Y": 6, "Zr": 10}, "structure": {"method": "A learned potential's quench, last relaxed in r²SCAN+rVV10 by our DFT code.", "cubic_cell_side_angstrom": 10.792, "positions_angstrom": {"Hf": [[8.85, 8.97, 1.11], [10.75, 1.07, 1.14], [5.94, 3.23, 1.44], [9.96, 8.69, 6.5], [4.71, 8.63, 6.94], [9.92, 2.77, 6.39], [4.21, 9.22, 10.13], [3.51, 1.03, 1.42], [0.53, 6.19, 0.36], [4.73, 5.37, 4.35], [7.34, 8.27, 4.36], [4.24, 5.45, 7.94], [2.25, 3.06, 6.56]], "O": [[5.75, 8.78, 8.86], [5.61, 10.45, 6.83], [3.88, 6.43, 5.92], [0.77, 7.14, 6.78], [5.59, 5.24, 1.49], [5.68, 7.18, 3.54], [5.48, 1.26, 2.01], [3.35, 1.38, 5.94], [2.34, 1.87, 8.28], [0.52, 9.67, 7.69], [0.58, 8.99, 5.0], [8.73, 4.35, 7.47], [5.48, 3.63, 3.42], [7.94, 4.99, 2.55], [3.65, 7.4, 8.34], [2.49, 8.24, 3.17], [1.91, 4.7, 0.76], [10.27, 1.53, 7.96], [2.28, 7.21, 0.63], [9.25, 2.02, 10.71], [6.58, 4.92, 5.31], [10.37, 5.32, 1.89], [7.34, 1.51, 8.02], [6.98, 9.1, 2.05], [4.08, 5.16, 9.9], [10.55, 10.61, 10.28], [6.5, 7.8, 6.21], [8.9, 7.07, 5.29], [3.72, 9.7, 1.37], [10.16, 4.79, 10.05], [8.53, 9.84, 7.67], [8.03, 9.88, 10.28], [9.03, 7.15, 7.86], [0.45, 4.24, 6.74], [9.29, 4.19, 4.76], [3.42, 3.9, 5.13], [10.68, 8.05, 1.15], [3.39, 8.99, 5.41], [10.62, 2.82, 2.06], [6.16, 9.88, 4.37], [5.02, 7.58, 0.6], [8.62, 9.72, 5.13], [4.83, 3.32, 7.98], [7.98, 7.32, 0.04], [0.64, 6.89, 9.3], [3.32, 5.55, 2.95], [1.79, 1.46, 0.13], [7.25, 3.75, 10.77], [4.45, 0.39, 10.17], [6.29, 1.66, 4.85], [6.29, 5.71, 8.12], [2.43, 4.57, 8.0], [7.77, 2.51, 2.37], [1.27, 0.01, 2.35], [2.09, 9.36, 10.16], [2.86, 2.41, 2.8], [0.81, 2.06, 5.42], [9.26, 10.71, 2.02], [4.24, 2.85, 0.49], [0.78, 5.95, 4.14], [8.54, 7.5, 2.77], [3.69, 0.19, 3.54], [3.33, 9.87, 8.1], [8.61, 1.75, 5.29]], "Sc": [[4.34, 2.04, 4.27], [7.64, 8.35, 9.02], [4.38, 9.15, 3.39], [1.36, 0.25, 9.04], [1.79, 8.22, 8.36], [7.59, 6.06, 6.66]], "Y": [[1.56, 4.08, 2.94], [1.85, 0.07, 4.73], [2.65, 3.38, 9.91], [6.92, 3.64, 8.65], [4.49, 1.06, 8.0], [7.23, 0.39, 2.87]], "Zr": [[6.73, 6.88, 1.58], [9.1, 3.81, 1.02], [10.47, 5.59, 8.06], [9.55, 5.89, 3.69], [3.76, 5.91, 0.91], [7.36, 0.26, 6.17], [1.91, 7.4, 4.99], [8.92, 0.63, 9.18], [1.7, 9.0, 1.46], [7.47, 3.35, 4.26]]}}, "density": {"method": "The volume that VASP's r²SCAN+rVV10 gave after the learned potential's quench.", "known_error": "It was 4% from the measured density (root mean square) in 45 oxide glasses and dense films.", "g_per_cm3": 6.68}, "thermal_conductivity": {"method": "Calculated by the harmonic theory of Allen and Feldman, in r²SCAN+rVV10 without spin, by our plane-wave PAW DFT code. That relaxed the cell's atoms again at its volume, to 0.003 eV/Å, and found its force constants by perturbation theory, at 500 eV and Γ. They were interpolated to 4×4×4 wavevectors, with the long-ranged forces of the Born charges. A mode's diffusivity sums its couplings to the others by the heat flux, and we gave that sum's delta function a Gaussian's standard deviation of 1.1 meV, which is four spacings of the lower half of the modes. The modes have Bose–Einstein statistics, and the structure is frozen at every temperature. Anharmonicity, the long free paths of sound waves, any electrons' heat and a film's interfaces are left out.", "known_error": "It usually reads low, and it failed its check on films. For about 55 bulk oxide glasses at room temperature, it gave a median 0.8 of the measured value, and 0.65 to 1.1 for eight in ten. About a quarter of those were measured as diffusivities, which we multiplied by our own heat capacities. For 19 oxide and nitride films the median was 0.8 too, but that range was 0.5 to 1.6, and it predicted the changes between one laboratory's films no better than assuming none. In–Zn and In–Ga–Zn oxides read 0.45 to 0.75, and no oxide of Hf or Zr could be checked. Other temperatures are nearly unchecked, and the cold values can be much lower still, as Si₃N₄'s was at 100 K.", "at_300_k_w_per_m_k": 0.898, "along_x_y_and_z_at_300_k_w_per_m_k": [0.878, 0.951, 0.866], "by_temperature_w_per_m_k": {"100 K": 0.436, "150 K": 0.615, "200 K": 0.745, "250 K": 0.835, "300 K": 0.898, "400 K": 0.975, "500 K": 1.02, "600 K": 1.04}}, "dielectric_response": {"method": "Perturbation theory in r²SCAN+rVV10 by our DFT code, on a shifted 2×2×2 mesh, with the ions' part from the harmonic modes at Γ. One soft mode can dominate that part in a cell.", "known_error": "These weren't themselves checked against measurements. In 356 oxide cells both constants were a median 2% above those of a method in VASP, whose static constant erred by about 25% against measured oxides. That one was 1.6 to 1.8 times too high for five of nine films with much La or Zr, and only 0.4 to 0.6 of the four highest measured constants, those of Nb₂O₅, SrTa₂O₆, LaLuO₃ and a bismuth borate.", "electronic_dielectric_constant": 4.36, "static_dielectric_constant": 21.7, "mean_born_charges_e": {"Hf": 4.95, "O": -2.53, "Sc": 3.79, "Y": 3.88, "Zr": 5.13}}, "notes_on_the_results": {"remarks": ["1 of the 6 melts showed Bragg peaks at first, and ended amorphous only when cooled again, faster."]}, "run_times": ["r²SCAN+rVV10 relaxation, perturbation theory with a field and Allen–Feldman sums in our DFT code (99 atoms): 664 s on 16 vCPUs (AMD EPYC)."]}